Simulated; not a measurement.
{"title": "HCOOH breaking the Si–N back bond of (*N)₂Si(OH)₂, on β-Si₃N₄(0001) with 6.0 NH₂ and 6.0 NH per nm² (after 1 H₂O)", "sort": "cleavage of a back bond", "process": "chemical etching, by neutral molecules or atoms in a vacuum, with no ions, light or solvent", "equation": "(*N)₂Si(OH)₂ + HCOOH(g) → (*N)Si(OCHO)(OH)₂ + *NH", "notation": "A star marks an atom that is bound to the rest of the solid, a dot a dangling bond, and (g) one molecule or atom in the gas.", "surface": "β-Si₃N₄(0001) with 6.0 NH₂ and 6.0 NH per nm². On the reacting Si atom, OH took the place of NH₂. The surface had already been through (*N)₂(*NH)Si(OH) + H₂O(g) → (*N)₂Si(OH)₂···*NH₂. Each earlier step gave the lowest such product that a search found, whatever its barrier. The reacting atom also has a dative bond to *NH₂, which the step's equation leaves out.", "molecules": ["HCOOH, formic acid"], "series": [{"series": "A molecule breaks one of a surface atom's bonds (the proton's relay: none; the surface: β-Si₃N₄(0001) with 6.0 NH₂ and 6.0 NH per nm²; the site: 1; the bond: to *N (a back bond); the atom's end groups: (OH)₂; the atom's bonds to the solid: 2; the earlier steps: 1 × H₂O)", "what_changes": "the etchant", "here": "HCOOH"}, {"series": "A molecule breaks one of a surface atom's bonds (the etchant: HCOOH; the proton's relay: none; the atom's end groups: (OH)₂; the atom's bonds to the solid: 2; the earlier steps: 1 × H₂O; the kind of bond: one to the solid)", "what_changes": "the surface and its site", "here": "β-Si₃N₄(0001) with 6.0 NH₂ and 6.0 NH per nm²; site 1; (*N)₂Si(OH)₂; bond to *N (a back bond)"}, {"series": "A molecule breaks one of a surface atom's bonds (the etchant: HCOOH; the proton's relay: none; the surface: β-Si₃N₄(0001) with 6.0 NH₂ and 6.0 NH per nm²; the site: 1; the atom's end groups at first: (OH); the kind of bond: one to the solid; the earlier steps' gas: H₂O)", "what_changes": "the number of earlier steps on that atom, and where an atom has unlike bonds the one that breaks", "here": "1, (*N)₂Si(OH)₂, bond to *N (a back bond)"}], "method": {"slab": "The slab was cut from the bulk crystal, with five atomic planes. Its lowest layers are held at the bulk's places, and their cut bonds are capped with H. Its top was annealed with the learned potential PET-MAD-S 1.6, and r²SCAN+rVV10 then chose among several forms. For this record DFT relaxed all but the 60 held atoms of the slab's 161 (Si₄₅N₆₈H₄₆O₂), in a periodic cell of 13.16 by 13.16 Å at 120° (1.50 nm²) that is 25 Å high.", "dft": "Plane-wave PAW DFT, with a cutoff of 540 eV (around which the plane waves fade out), the Γ point alone, Gaussian smearing of 0.01 eV and a dipole correction. Each gas is one molecule in a box, at the same cutoff. Structures were converged on r²SCAN+rVV10's own forces, to 0.03 eV/Å unless a doubt says otherwise, by our optimiser, in which a learned potential only chooses the next point. Each energy is then a single point with a search for lower electronic states, magnetic ones included. The values in HSE06-D3(BJ), rev-vdW-DF2, RPBE and ωB97M-V are such single points on r²SCAN+rVV10's structures, and not those methods' own minima or saddles. RPBE has no dispersion term, so can put a state that dispersion binds, as it does a large adsorbed molecule, far too high.", "search": "Paths were searched with the potential PET-MAD (PET-MAD-S 1.6, learned from r²SCAN without spin), with D3(BJ) added. From 2 choices of reacting atoms it relaxed 157 poses with the bonds half made, tried to climb from 8 of them to saddles, and drove the bonds from 42 other starts, and found 23 paths, repeats included. One of the lowest paths was then tried in DFT. Each saddle has a negative curvature in DFT, and was followed down on both sides. A lower path, or another reaction altogether, may exist. Any barrier between the gas and the path's start wasn't searched for in DFT. Beside those counts, a second search from 22 new starts, with another learned potential, offered DFT no further path. The lowest product was also sought by a second search, from new starts. Adsorbed forms were then sought again, by 114 relaxations on PET-MAD, this time also keeping those in which a proton passes to a base. DFT relaxed none of the new forms.", "zero_point_terms": "They are harmonic, from the vibrations of 17 atoms at and around the reacting bonds, with all the others held.", "warnings": "The optimiser's points go through the program's interface for dynamics, which can warn of a trajectory's energy whenever the search jumps to an unrelated structure. A real change of electronic state at a given structure shows against its single point, and is then listed as a doubt."}, "known_errors": ["Where 17 saddles from the same search were set against experiments, mostly for small molecules on silicon and metals, r²SCAN+rVV10's energy from the gas was off by 0.38 eV on average (70% of their mean size), and too low in 16. Against seven measured activation energies of eliminations from silanes, halodisilanes and germanes in the gas, r²SCAN+rVV10 with zero-point terms was off by 0.18 eV on average (8%), and missed our mark on the changes between like reactions (0.28 eV off, or about 100% of their mean size). On those molecules ωB97M-V (7%) and CCSD(T) (5%) met our marks. The highest step of one atom's removal didn't predict the measured activation energies of eight whole etches of Si and SiO₂, and missed our mark. Three of those, all by halogens or their atoms, had a stage for which no path to a stable product was found, and the other five were off by 0.8 eV on average (about 80%).", "In a random 44 steps with a whole barrier, a harder search from another seed moved that by a mean 0.04 eV (3%), and lowered no highest saddle by over 0.05 eV, but in two it found only a barrier 0.3 or 0.5 eV (5 or 48%) higher. Of eight with a partial or stray path, it lowered one by 1.05 eV (75% of those barriers' mean). Of 11 with no barrier, it gave a saddle in one. ", "Energies are electronic ones, extrapolated to no smearing, with no zero-point, thermal or entropy terms and no spin–orbit coupling. They hold for this slab and coverage, and the slab's size wasn't varied for this case.", "A lower adsorbed form may still lie nearby. ", "A surface that earlier steps prepared may not be in its lowest form. "], "doubts": ["The crystal's own narrow channels run straight through the slab, to its held back."], "reacting_bonds": {"mechanism_searched": "The reacting Si atom gains OCHO, and the N atom from which it parts gains H.", "site_and_mechanism": "directly", "bonds_to_form": ["Si85–O164", "N79–H165"], "bonds_to_break": ["O162–H165", "Si85–N79"]}, "outcome": "One saddle was found on the path.", "values": [{"quantity": "barrier"}, {"quantity": "saddle's energy from the gas"}, {"quantity": "reverse barrier"}, {"quantity": "adsorption energy", "definition": "The energy of the adsorbed complex less that of the reactants apart. It's negative where the gas binds, before it reacts. Only places near the reacting sites were searched.", "eV": {"r²SCAN+rVV10": -0.75, "HSE06-D3(BJ)": -0.74, "rev-vdW-DF2": -0.69, "RPBE": -0.27, "ωB97M-V": -0.68}, "agreement": "The slab's 4 methods with dispersion agree on the sign, and span 0.07 eV, or 9% of r²SCAN+rVV10's value. RPBE, without dispersion, has the same sign as r²SCAN+rVV10.", "zero_point_term_to_add_eV": {"r²SCAN+rVV10": 0.03}}, {"quantity": "reaction energy", "definition": "The energy of the path's end less that of the reactants apart. It's negative where the step releases energy. The product is the minimum in which this path ends, and may not be the lowest.", "eV": {"r²SCAN+rVV10": -1.03, "HSE06-D3(BJ)": -0.82, "rev-vdW-DF2": -0.88, "RPBE": -0.43, "ωB97M-V": -0.96}, "agreement": "The slab's 4 methods with dispersion agree on the sign, and span 0.21 eV, or 20% of r²SCAN+rVV10's value. RPBE, without dispersion, has the same sign as r²SCAN+rVV10.", "zero_point_term_to_add_eV": {"r²SCAN+rVV10": 0.0}}, {"quantity": "reaction energy to the lowest product found", "definition": "The same equation's energy, to the lowest product of a separate search over sites and conformers, which a learned potential proposed and DFT relaxed. No path to that product was calculated. This case's series take this value. Its route or site: directly. In it N79 is bonded to H165, Si43 and Si67; Si85 is bonded to O159, O157, N94 and O164; O162 is bonded to C163; O164 is bonded to C163 and Si85; H165 is bonded to N79. The lowest product also has Si85–N99 parted, which its energy includes.", "eV": {"r²SCAN+rVV10": -1.52, "HSE06-D3(BJ)": -1.31, "rev-vdW-DF2": -1.36, "RPBE": -1.22, "ωB97M-V": -1.52}, "agreement": "The slab's 4 methods with dispersion agree on the sign, and span 0.21 eV, or 14% of r²SCAN+rVV10's value. RPBE, without dispersion, has the same sign as r²SCAN+rVV10."}], "states": {"about": "All of these are r²SCAN+rVV10's, unless a key names another method. An atom's number is its place in the cell, and a bonded neighbour is any atom within about 1.3 times the sum of the covalent radii, which at a saddle can be a mere contact. Energies count from the surface before the step, with any arriving gas far away. An imaginary wavenumber is from DFT's curvature along a direction that the optimiser's model gave, so its size is a lower limit. Stiff vibrations are the harmonic ones above 1300 cm⁻¹, of the atoms around the reacting bonds alone. A slab's gap and edges are those of the whole thin slab at its k-points, surface states and underside included, so they aren't the material's own. Where a molecule has no bound empty level, its LUMO is a state of its box. The dipole is the whole cell's, and is positive where its positive end is on top.", "in_order": [{"state": "the surface before the step", "is": "a minimum", "lengths_Å": {"Si85–N79": 1.8}, "stiff_vibrations_per_cm": [1652, 3200, 3217, 3477, 3840], "bonded_neighbours_Å": {"N79": "Si67 1.72, Si43 1.74, Si85 1.80", "Si85": "O157 1.73, O159 1.75, N79 1.80, N94 1.83, N99 1.89"}, "bader_charges_e": {"N79": -2.39, "Si85": 3.25}, "gap_eV": {"r²SCAN+rVV10": 3.84, "HSE06-D3(BJ)": 4.34}, "band_edges_from_the_vacuum_eV": {"r²SCAN+rVV10": {"highest_filled": -4.41, "lowest_empty": -0.57}, "HSE06-D3(BJ)": {"highest_filled": -5.0, "lowest_empty": -0.67}}, "dipole_e_Å": 0.61}, {"state": "the arriving gas", "is": "a molecule of CH₂O₂", "lengths_Å": {"O162–H165": 0.97}, "stiff_vibrations_per_cm": [1303, 1403, 1809, 3030, 3708], "bonded_neighbours_Å": {"O162": "H165 0.97, C163 1.34", "O164": "C163 1.20", "H165": "O162 0.97"}, "bader_charges_e": {"O162": -1.15, "O164": -1.21, "H165": 0.59}, "homo_lumo_gap_eV": {"r²SCAN+rVV10": 6.06, "HSE06-D3(BJ)": 7.47}}, {"state": "the adsorbed complex", "is": "a minimum off the path, the lowest that was found with the gas whole, which may lie at another site", "energy_eV": -0.75, "lengths_Å": {"O162–H165": 1.03, "H165–O157": 1.54, "O164–H154": 2.06}, "bonded_neighbours_Å": {"H154": "N148 1.01", "O157": "H158 0.96, Si85 1.78", "O162": "H165 1.03, C163 1.32", "O164": "C163 1.21", "H165": "O162 1.03"}, "bader_charges_e": {"H154": 0.43, "O157": -1.38, "O162": -1.24, "O164": -1.24, "H165": 0.65, "sum over the atoms from the gas": -0.06}, "gap_eV": {"r²SCAN+rVV10": 3.96, "HSE06-D3(BJ)": 4.5}, "dipole_e_Å": 0.42}, {"state": "the path's start", "is": "a minimum", "energy_eV": -0.54, "lengths_Å": {"Si85–O164": 3.82, "N79–H165": 4.17, "O162–H165": 1.03, "Si85–N79": 1.86}}, {"state": "the saddle", "is": "a saddle", "energy_eV": 2.15, "lengths_Å": {"Si85–O164": 2.03, "N79–H165": 1.61, "O162–H165": 1.18, "Si85–N79": 3.02}, "angles_deg": {"N79–Si85–O164": 103, "O162–H165–N79": 158, "Si85–N79–H165": 54}, "imaginary_wavenumber_per_cm": 1128, "bonded_neighbours_Å": {"N79": "Si67 1.68, Si43 1.71", "Si85": "O159 1.66, O157 1.68, O164 2.03, N94 1.77, N99 1.87", "O162": "H165 1.18, C163 1.26", "O164": "C163 1.24, Si85 2.03", "H165": "O162 1.18"}, "bader_charges_e": {"N79": -2.24, "Si85": 3.25, "O162": -1.22, "O164": -1.33, "H165": 0.56, "sum over the atoms from the gas": -0.19}, "gap_eV": {"r²SCAN+rVV10": 3.2, "HSE06-D3(BJ)": 4.06}, "dipole_e_Å": 0.76}, {"state": "the path's end", "is": "a minimum", "energy_eV": -1.03, "lengths_Å": {"Si85–O164": 1.88, "N79–H165": 1.01, "O162–H165": 3.67, "Si85–N79": 3.24}, "bonded_neighbours_Å": {"N79": "H165 1.01, Si43 1.70, Si67 1.71", "Si85": "O159 1.63, O157 1.67, O164 1.88, N94 1.77, N99 2.02", "O162": "C163 1.22", "O164": "C163 1.30, Si85 1.88", "H165": "N79 1.01"}, "bader_charges_e": {"N79": -2.03, "Si85": 3.26, "O162": -1.25, "O164": -1.38, "H165": 0.4, "sum over the atoms from the gas": -0.48}, "gap_eV": {"r²SCAN+rVV10": 4.18, "HSE06-D3(BJ)": 4.7}, "dipole_e_Å": 0.34}]}, "structures": {"about": "Positions in Å of the reacting groups and the atoms that hold them, with the vacuum along +z. The minima and saddles are r²SCAN+rVV10's. The slab is periodic in its plane, so two bonded atoms may be printed a cell apart.", "the path's start": "Si43 1.51 2.18 10.16; Si67 2.66 -0.17 11.58; N79 1.87 1.35 11.67; Si85 1.58 2.12 13.34; N94 2.21 3.74 13.21; N99 -0.25 2.49 12.90; O157 0.75 1.90 14.86; O159 2.88 1.20 14.12; O162 4.20 1.56 16.29; C163 3.64 2.42 17.10; O164 2.56 2.96 16.94; H165 3.61 1.42 15.46; H166 4.27 2.62 17.98", "the saddle": "Si43 1.56 2.16 10.21; Si67 2.68 -0.23 11.50; N79 2.07 1.34 11.62; Si85 1.06 2.56 14.19; N94 2.02 3.80 13.38; N99 -0.50 2.78 13.19; O157 0.25 3.08 15.57; O159 0.80 0.93 14.27; O162 3.36 0.81 13.98; C163 3.31 1.30 15.14; O164 2.60 2.26 15.48; H165 2.81 1.28 13.05; H166 3.96 0.82 15.88", "the path's end": "Si43 1.50 2.21 10.09; Si67 2.71 -0.23 11.52; N79 1.98 1.31 11.45; Si85 1.26 2.54 14.36; N94 2.06 3.79 13.40; N99 -0.39 2.69 13.20; O157 0.28 3.07 15.61; O159 1.08 0.93 14.35; O162 3.89 0.61 15.18; C163 3.47 1.50 15.91; O164 2.68 2.47 15.58; H165 2.30 1.95 12.16; H166 3.79 1.55 16.97"}, "run_times": ["relaxations with the learned potential PET-MAD and D3(BJ), 2 runs (158 to 161 atoms): 83 to 597 s each on 8 vCPUs (AMD EPYC, Intel Xeon).", "r²SCAN+rVV10 relaxation, with the learned potential PET-MAD choosing the steps, 17 runs (158 to 166 atoms): 38 to 656 s each on 16 vCPUs (AMD EPYC, AMD EPYC 9755, Intel Xeon).", "r²SCAN+rVV10 single point, with a search for lower electronic states, 20 runs (158 to 166 atoms): 57 to 244 s each on 16 vCPUs (AMD EPYC, Intel Xeon).", "search for the lowest product with the learned potential PET-MAD and D3(BJ), 4 runs (161 to 166 atoms): 407 to 1,088 s each on 16 vCPUs (AMD EPYC, Intel Xeon).", "r²SCAN+rVV10 relaxation of a molecule in the DFT code, with the learned potential PET-MAD choosing the steps, 2 runs (3 to 5 atoms): 9 to 41 s each on 8 vCPUs (AMD EPYC, AMD EPYC 9755).", "r²SCAN+rVV10 single point of a molecule in the DFT code, with a search for lower electronic states, 2 runs (3 to 5 atoms): 13 to 20 s each on 8 vCPUs (AMD EPYC).", "search for the step's paths with the learned potential PET-MAD and D3(BJ) (166 atoms): 16,511 s on 16 vCPUs (AMD EPYC).", "starts for a second search with the learned potential PET-MAD and D3(BJ) (166 atoms): 347 s on 8 vCPUs (Intel Xeon).", "searches for saddles and their ends with a learned potential, and not DFT (166 atoms): 209 s on one shared H100.", "r²SCAN+rVV10 search for saddles and their ends in the DFT code, with the learned potential PET-MAD choosing the steps (166 atoms): 610 s on 16 vCPUs (AMD EPYC).", "first guesses at the step's saddles with the learned potential PET-MAD and D3(BJ) (166 atoms): 330 s on 16 vCPUs (Intel Xeon).", "relaxations with a learned potential, and not DFT (166 atoms): 59 s on one shared H100.", "checks of the proposed structures with the learned potential PET-MAD and D3(BJ) (166 atoms): 52 s on 8 vCPUs (AMD EPYC).", "rev-vdW-DF2 single point, with a search for lower electronic states, 2 runs (161 to 166 atoms): 39 to 175 s each on 16 vCPUs (AMD EPYC, Intel Xeon).", "RPBE single point, with a search for lower electronic states, 2 runs (161 to 166 atoms): 40 to 56 s each on 16 vCPUs (Intel Xeon).", "HSE06-D3(BJ) single point, with a search for lower electronic states, 2 runs (161 to 166 atoms): 14 to 27 s each on one H100.", "ωB97M-V single point, with a search for lower electronic states, 2 runs (161 to 166 atoms): 27 to 38 s each on one H100.", "rev-vdW-DF2 single point of a molecule in the DFT code, with a search for lower electronic states (5 atoms): 33 s on 8 vCPUs (Intel Xeon).", "RPBE single point of a molecule in the DFT code, with a search for lower electronic states (5 atoms): 18 s on 8 vCPUs (Intel Xeon).", "HSE06-D3(BJ) single point of a molecule in the DFT code, with a search for lower electronic states (5 atoms): 36 s on 8 vCPUs (Intel Xeon).", "ωB97M-V single point of a molecule in the DFT code, with a search for lower electronic states (5 atoms): 121 s on 8 vCPUs (Intel Xeon).", "rev-vdW-DF2 single points on 3 structures in the DFT code, with a search for lower electronic states (166 atoms): 186 s on 16 vCPUs (Intel Xeon 6975P-C).", "RPBE single points on 3 structures in the DFT code, with a search for lower electronic states (166 atoms): 89 s on 16 vCPUs (AMD EPYC).", "HSE06-D3(BJ) single points on 3 structures in the DFT code, with a search for lower electronic states (166 atoms): 73 s on one H100.", "ωB97M-V single points on 3 structures in the DFT code, with a search for lower electronic states (166 atoms): 80 s on one H100.", "r²SCAN+rVV10 force constants by finite differences in the DFT code, 4 runs (161 to 166 atoms): 567 to 4,290 s each on 16 vCPUs (AMD EPYC, Intel Xeon).", "r²SCAN+rVV10 force constants by finite differences in the DFT code (5 atoms): 206 s on 8 vCPUs (Intel Xeon).", "search for adsorbed complexes with the learned potential PET-MAD and D3(BJ) (166 atoms): 1,393 s on 16 vCPUs (AMD EPYC)."]}